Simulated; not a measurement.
{"formula": "Cd3BeO4", "space_group": "Pmn2_1", "property": "lattice thermal conductivity", "of": {"temperature_K": 300}, "method": {"name": "the phonons' Boltzmann equation with three-phonon, four-phonon and isotope scattering, and wave-like tunnelling between branches, on forces from r²SCAN", "program": "The DFT code, phono3py 4.13 and FourPhonon 1.3, with our own scripts for the force constants", "known_error": "In our test of r²SCAN near 300 K on 44 crystals that are bonded in three dimensions, it lay typically 13% above single crystals' measured values and 50% above polycrystals', and one in ten was off by a factor of 2."}, "notes": ["The crystal is taken as perfectly ordered, and any mixing of its elements on one kind of site, as in a solid solution, would usually lower the conductivity, and greatly if their masses differ widely.", "The conductivity is a mean over directions, for the perfect lattice as it is at 0 K, whether or not that survives to this temperature.", "The force constants were fitted to the forces in 86 randomly displaced supercells, with Born charges found by perturbation theory with r²SCAN.", "The strongest bonds set the cubic forces' share, which says little of a loosely held atom.", "The carriers' medians are weighted by the heat that each mode carries, and that of the free path needn't be the product of the other two. These medians follow whichever modes still carry the heat, so more scattering can raise them.", "Branches are counted from the lowest at each wavevector.", "The phonons' mesh has 441 wavevectors, and a listed mode's share of the heat is that of all its equivalent wavevectors together. The modes nearest Γ also stand for the longer waves that the mesh misses, so their shares, and those of the lowest frequencies, depend on the mesh.", "Tunnelling between branches is in the conductivity, and is left out of the shares of the heat and of the medians.", "The grains' walls are taken to scatter every phonon. The values by axis within one grain have the bulk crystal's tunnelling.", "An element's sites are numbered in the order in which the structure lists them.", "Wavevectors q are in the reciprocal axes of the conventional cell.", "The remaining notes are on the crystal's structure and ground state.", "The gap of an oxide of Zn, Cd, In or tetravalent Sn in r²SCAN is often half the real one."], "values": {"conductivity_W_per_m_K": 4.9, "conductivity_by_axis_W_per_m_K": {"a": 4.9, "b": 3.8, "c": 5.8}, "isotopically_pure_conductivity_W_per_m_K": 4.9, "conductivity_in_100_nm_grains_W_per_m_K": 3.3, "conductivity_by_axis_within_one_100_nm_grain_W_per_m_K": {"a": 3.2, "b": 2.5, "c": 4.1}, "frequency_below_which_heat_is_carried_in_100_nm_grains_cm-1": {"50%": 56, "90%": 129}, "percent_of_heat_by_the_lowest_three_branches_in_100_nm_grains": 51, "lattice_thermal_diffusivity_mm2_per_s": 2.0, "isochoric_heat_capacity_MJ_per_m3_K": 2.45, "heat_carriers": {"median_free_path_nm": 32, "median_speed_km_per_s": 1.9, "median_lifetime_ps": 15, "percent_of_heat_capacity_that_carries_half_the_heat": 1.0}, "frequency_below_which_heat_is_carried_cm-1": {"50%": 47, "90%": 105}, "percent_of_heat_by_frequency_cm-1": {"0 to 20": 11, "20 to 40": 28, "40 to 60": 27, "60 to 80": 14, "80 to 100": 8, "100 to 120": 4, "120 to 140": 2, "140 to 160": 2, "over 160": 4}, "percent_of_heat_by_branch": {"1": 18, "2": 26, "3": 19, "4": 8, "5": 3, "6": 3, "7 to 48": 24}, "modes_that_carry_the_most_heat": [{"branch": 3, "at": "q = (1/7, 0, 0)", "equivalent_wavevectors": 2, "frequency_cm-1": 35, "speed_km_per_s": 4.7, "lifetime_ps": 54, "percent_of_heat": 4.2}, {"branch": 3, "at": "q = (0, 1/7, 0)", "equivalent_wavevectors": 2, "frequency_cm-1": 42, "speed_km_per_s": 4.8, "lifetime_ps": 37, "percent_of_heat": 3.5}, {"branch": 4, "at": "q = (0, 1/7, 1/9)", "equivalent_wavevectors": 4, "frequency_cm-1": 53, "speed_km_per_s": 4.6, "lifetime_ps": 24, "percent_of_heat": 3.3}, {"branch": 2, "at": "q = (1/7, 0, 0)", "equivalent_wavevectors": 2, "frequency_cm-1": 18, "speed_km_per_s": 2.4, "lifetime_ps": 130, "percent_of_heat": 2.8}, {"branch": 3, "at": "q = (1/7, 0, 1/9)", "equivalent_wavevectors": 4, "frequency_cm-1": 50, "speed_km_per_s": 4.7, "lifetime_ps": 20, "percent_of_heat": 2.6}, {"branch": 2, "at": "q = (1/7, 0, 1/9)", "equivalent_wavevectors": 4, "frequency_cm-1": 24, "speed_km_per_s": 2.9, "lifetime_ps": 53, "percent_of_heat": 2.5}, {"branch": 2, "at": "q = (0, 0, 1/9)", "equivalent_wavevectors": 2, "frequency_cm-1": 15, "speed_km_per_s": 2.1, "lifetime_ps": 140, "percent_of_heat": 2.1}, {"branch": 2, "at": "q = (0, 1/7, 1/9)", "equivalent_wavevectors": 4, "frequency_cm-1": 26, "speed_km_per_s": 3.0, "lifetime_ps": 36, "percent_of_heat": 2.0}], "heat_capacity_weighted_anharmonic_linewidth_percent_of_frequency": 1.9, "cubic_forces_at_classical_thermal_displacements_percent_of_harmonic": 21, "four_phonon_percent_of_heat_carrying_phonons_scattering": 12, "tunnelling_percent_of_conductivity": 5}, "structure": {"cell": {"a": 6.666, "b": 5.839, "c": 5.415}, "sites": [["Cd", "2a", 0, 0.1474, 0], ["Cd", "4b", 0.2449, 0.3259, 0.4961], ["Be", "2a", 0, 0.8228, 0.4931], ["O", "2a", 0, 0.0914, 0.5959], ["O", "2a", 0, 0.818, 0.1909], ["O", "4b", 0.2081, 0.6884, 0.5922]], "relaxed_in": "r²SCAN", "starting_structure": "a calculated one from the Alexandria database"}, "ground_state": {"method": "r²SCAN", "program": "dft", "energy_above_hull_meV_per_atom": 107, "magnetic_order": "none"}, "notes_on_the_results": {"notes": ["The conductivity would be 16% higher without four-phonon scattering, and 2% lower in the relaxation-time approximation.", "Our own correction for the longest sound waves, which phono3py's mesh samples poorly, gives 14% of the conductivity.", "Tunnelling isn't calculated again for the mean values without four-phonon scattering, with one isotope of each element and in grains, but is held at 0.23 W/(m K).", "By the fitted force constants, the lowest optical mode at Γ is 51 cm⁻¹, moving the atoms mostly along a, with 91% of its kinetic energy on Cd (90% on Cd2); and the lowest mode of the waves that double the cell, at q = (0, 1/2, 0), is 31 cm⁻¹, with 89% of its kinetic energy on Cd (51% on Cd2 and 38% on Cd1) and 11% on O. Under 40 cm⁻¹ the fit can be off by tens of cm⁻¹, and can hide a weak instability.", "A separate calculation of its harmonic spectrum, by frozen waves, found no imaginary mode at its own wavevectors."]}, "run_times": {"this_property": ["Drawing of randomly displaced supercells: 2 s on 4 vCPUs (AMD EPYC).", "r²SCAN single point, 80 runs: from 9 s (80 atoms, 4 k-points) to 50 s (80 atoms, 2×2×2 k-mesh) on 16 vCPUs, summing to 27 min.", "r²SCAN single point, 10 runs (48 atoms): from 29 s (2×2×2 k-mesh) to 36 s (9 k-points) on 4 vCPUs (AMD EPYC), summing to 5.6 min.", "r²SCAN DFPT permittivity and Born charges with their ground state (16 atoms, 120 k-points, 448-point k-mesh for the density and further k-points of its own for the field's response): 2.9 min on 16 vCPUs (AMD EPYC).", "phono3py and FourPhonon, phonon Boltzmann transport with three-phonon scattering and randomly sampled four-phonon processes, after a fit of force constants to given forces (16 atoms, 441 three-phonon q-points): 3.6 min on 16 vCPUs (AMD EPYC).", "Together these used 9.4 vCPU-hours."]}}